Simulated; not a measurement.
{"what": "The least recoil energy that knocks H off a surface, as in sputtering and in the ion step of plasma atomic layer etching", "surface": "Si(100)-(2×1), with one H on each dimer atom", "kick": "It's given to the H atom, along the outward normal.", "series": "Other records change the material, its ending, the modifier, its coverage, the kicked atoms or the angle.", "method": "Born–Oppenheimer molecular dynamics in plane-wave PAW DFT, with r²SCAN in VASP, a cutoff of 400 eV and no dipole correction. It has a shifted 2×2 mesh, Gaussian smearing of 0.08 eV, whose free energy it follows, and the PAW files H and Si.", "search": "The kicked atoms are given one common velocity, and the rest start still, at 0 K. Velocity Verlet moves them on VASP's forces, with no thermostat and a time step that keeps each move under about 0.1 Å. As bonds stretch, the electrons are solved again from spin-polarised starts, and a lower state is taken. A trial near the threshold then goes back to about where that state became the lower. The energy that it still gains is added to the outward motion of the kicked atoms and their ligands. A trial ends once the leading atom has turned back, or has come clear, with whatever it carries, by 2.5 Å more than the covalent radii's sum and at least 4 Å, or by 0.8 Å less once it's over the whole slab and pulled by under 0.2 eV/Å. One that does neither in 1.6 ps or 700 steps, or that nears the slab's next image, counts as not leaving. One that is clear counts as leaving if it has energy to spare. That is its kinetic energy along the normal, less the binding that remains and the numerical drift of the total energy, of which a hot molecule, or one with atoms that weren't kicked, is charged only its rise's share. The binding comes from the slab and the fragment calculated apart, each neutral and as it stands. Kicks are tried until one that takes it off and one that doesn't lie within 6%. That assumes that a stronger kick never does less, which can fail where the atom runs into others or can take them with it. Where that seemed likely, a weaker kick was tried too.", "limits": "This is one site and one direction, and counts only the first flight. What leaves is taken to be neutral, and the electrons stay in their lowest state that was found. Their total spin is free to change, which a real flight may be too quick for, and would then cost more. There are no vibrations, which would spread the threshold, and no spin–orbit coupling, which would lower it for a heavy open-shell atom. It isn't the ion energy at which sputtering begins, since an ion passes on only part of its energy, and that has to be turned outwards.", "check_against_measurements": "Three thresholds in r²SCAN were checked against electron-beam damage. A threshold's largest part is the energy to free an atom, which was checked by 24 elements' cohesive energies, without zero-point or spin–orbit terms. In r²SCAN those are a mean of 0.36 eV (6%) off, and the differences between elements 0.51 eV (25%), of which 94% have the right sign. The three thresholds meet the marks that were set beforehand, but those differences miss theirs, of 20%, so a comparison between elemental solids is rough. Its bonds to other elements weren't checked.", "slab": "H₂₄Si₅₆, over 118 Å². The slab was cut from the bulk crystal, with 7 atomic layers and an H-capped back. The lowest 2 layers and their H are held. This is the flat monohydride, whereas a wafer that was last cleaned in HF is rougher and richer in H. Its lattice is r²SCAN+rVV10's, from our DFT code. Its free atoms were relaxed in r²SCAN in VASP, to a largest force of 0.03 eV/Å.", "threshold_in_r²SCAN": {"eV": 3.62, "between_eV": [3.53, 3.724], "found": "where the spare energy vanishes, by interpolation", "the_H_leaves_just_above_it_as": "H", "ratio_to_the_frozen_removal_energy": 1.03}, "the_kicked_atoms": {"about": "In r²SCAN, before the kick. Bonds are judged by distance, up to 1.25 times the covalent radii's sum, but none is counted between a compound's cations, and only one for an H on a non-metal. Bader's charges scatter by about 0.1 e between like atoms, and divide a bond between the host's own atoms unreliably.", "kicked_mass_Da": 1.0, "depth_of_the_H_under_the_highest_atom_Å": 0.0, "bonds_to_the_rest_Å": {"H–Si": [1.49]}, "Bader_charges_e": {"the_kicked_H": -0.61, "mean_of_the_atoms_that_hold_it": {"Si": 0.6}}, "the_slab's_gap_on_these_k_points_eV": 1.72}, "frozen_removal_energy": {"about": "The energy to take the kicked atoms far away with every atom frozen, theirs and the slab's, as single points on the r²SCAN structure. The slab and the free atoms are each neutral, and each the lowest that a few starting spins led to. The other methods start from r²SCAN's electronic states, and only rVV10 has long-range dispersion. Nothing relaxes, so it's more than a desorption energy.", "eV": {"r²SCAN": 3.51, "r²SCAN+rVV10": 3.52, "PBEsol": 3.51, "RPBE": 3.35, "HSE06": 3.49}, "the_methods": "agree that it costs energy", "spread_eV": 0.17, "spread_%_of_r²SCAN's": 4.7, "moments_in_r²SCAN_μB": {"free H": 1, "the slab that is left": 1.0}}, "trials_in_r²SCAN": [{"kick_eV": 3.53, "outcome": "H comes clear, but would fall back", "after_fs": 34, "steps_calculated": 37, "highest_rise_Å": 2.31, "kinetic_energy_along_the_normal_eV": 0.0, "binding_that_remains_eV": 0.09, "spare_eV": -0.09, "gained_by_changes_of_spin_state_eV": 0.02, "drift_of_the_total_energy_%_of_the_kick": -0.1}, {"kick_eV": 3.724, "outcome": "H leaves", "after_fs": 20, "steps_calculated": 33, "highest_rise_Å": 2.38, "kinetic_energy_along_the_normal_eV": 0.19, "binding_that_remains_eV": 0.08, "spare_eV": 0.11, "gained_by_changes_of_spin_state_eV": 0.03, "drift_of_the_total_energy_%_of_the_kick": 0.0}, {"kick_eV": 5.21, "outcome": "H leaves", "after_fs": 11, "steps_calculated": 27, "highest_rise_Å": 2.39, "kinetic_energy_along_the_normal_eV": 1.71, "binding_that_remains_eV": 0.08, "spare_eV": 1.64, "gained_by_changes_of_spin_state_eV": 0.28, "drift_of_the_total_energy_%_of_the_kick": 0.0}], "the_slowest_flight_that_left": {"about": "In r²SCAN, after the kick of 3.724 eV. The rise, the kinetic energy and the pull are along the normal, for the centre of mass of the kicked atoms with any ligands that hung on them, less any that have broken away. Their moment is that within the PAW spheres, which hold only part of it.", "columns": ["fs", "rise_Å", "kinetic_energy_eV", "the_cell's_potential_energy_eV", "pull_back_eV_per_Å", "moment_μB"], "rows": [[2.13, 0.53, 2.63, 1.09, 2.88, 0.0], [4.9, 1.05, 1.23, 2.45, 2.36, 0.0], [9.02, 1.56, 0.55, 3.1, 0.81, 0.32], [14.83, 2.06, 0.28, 3.37, 0.34, 0.36]], "hardest_pull_eV_per_Å": 2.88, "at_a_rise_of_Å": 0.53, "as_H_comes_clear": {"angle_from_the_normal_deg": 26, "kinetic_energy_of_its_sideways_motion_eV": 0.05, "kinetic_energy_of_the_slab_eV": 0.03, "largest_move_of_an_atom_of_the_slab_Å": 0.07}}, "least_energy_of_a_particle_that_could_give_the_kick": {"about": "By the kinematics of one elastic head-on collision, from the r²SCAN threshold. They hold only for one direct hit from behind the atom, as by an electron that has crossed a thin foil, and aren't thresholds for a plasma's ions.", "an_ion_eV": {"He": 5.62, "Ne": 19.9, "Ar": 37.7, "Kr": 77.0, "Xe": 120.0}, "an_electron_keV": 1.66}, "tests_of_the_method": {"The frozen removal energy in r²SCAN on a Γ-centred 3×3 mesh": {"eV": 3.51, "difference_eV": 0.0, "difference_%": 0.0}}, "structure": {"about": "In Å, with atoms counted from 0.", "cell": [[10.872, 0.0, 0.0], [0.0, 10.872, 0.0], [0.0, 0.0, 24.3]], "symbols": ["Si", "Si", "Si", "Si", "Si", "Si", "Si", "Si", "Si", "Si", "Si", "Si", "Si", "Si", "Si", "Si", "Si", "Si", "Si", "Si", "Si", "Si", "Si", "Si", "Si", "Si", "Si", "Si", "Si", "Si", "Si", "Si", "Si", "Si", "Si", "Si", "Si", "Si", "Si", "Si", "Si", "Si", "Si", "Si", "Si", "Si", "Si", "Si", "Si", "Si", "Si", "Si", "Si", "Si", "Si", "Si", "H", "H", "H", "H", "H", "H", "H", "H", "H", "H", "H", "H", "H", "H", "H", "H", "H", "H", "H", "H", "H", "H", "H", "H"], "positions": [[5.436, 5.436, 2.928], [8.154, 8.154, 2.928], [5.436, 0.0, 2.928], [8.154, 2.718, 2.928], [0.0, 5.436, 2.928], [2.718, 8.154, 2.928], [0.0, 0.0, 2.928], [2.718, 2.718, 2.928], [9.513, 6.795, 4.287], [1.359, 9.513, 4.287], [9.513, 1.359, 4.287], [1.359, 4.077, 4.287], [4.077, 6.795, 4.287], [6.795, 9.513, 4.287], [4.077, 1.359, 4.287], [6.795, 4.077, 4.287], [8.177, 5.412, 5.644], [0.023, 8.13, 5.644], [8.13, 0.023, 5.644], [10.848, 2.741, 5.644], [2.695, 5.459, 5.644], [5.412, 8.177, 5.644], [2.741, 10.848, 5.644], [5.459, 2.695, 5.644], [1.359, 6.795, 7.085], [4.077, 9.512, 7.085], [1.359, 1.359, 6.918], [4.077, 4.077, 6.918], [6.794, 6.795, 6.917], [9.513, 9.513, 6.917], [6.795, 1.359, 7.085], [9.512, 4.077, 7.085], [0.0, 5.436, 8.486], [2.718, 8.153, 8.486], [0.0, 0.0, 8.233], [2.718, 2.718, 8.233], [5.436, 5.436, 8.233], [8.154, 8.153, 8.233], [5.436, 0.0, 8.486], [8.154, 2.718, 8.487], [4.154, 6.718, 9.726], [6.872, 9.435, 9.726], [4.0, 1.436, 9.726], [6.717, 4.154, 9.726], [9.436, 6.872, 9.726], [1.282, 9.59, 9.727], [9.59, 1.281, 9.726], [1.436, 4.0, 9.726], [3.226, 4.928, 10.945], [5.944, 7.646, 10.946], [2.21, 0.508, 10.945], [4.928, 3.225, 10.945], [7.647, 5.943, 10.945], [10.364, 8.661, 10.945], [8.661, 10.364, 10.945], [0.507, 2.21, 10.945], [4.63, 4.63, 2.006], [6.242, 6.242, 2.006], [7.348, 7.348, 2.006], [8.959, 8.959, 2.006], [4.632, 10.068, 2.0], [6.239, 0.804, 2.0], [7.35, 1.914, 2.0], [8.957, 3.522, 2.0], [0.804, 6.239, 2.0], [10.068, 4.632, 2.0], [3.522, 8.957, 2.0], [1.914, 7.35, 2.0], [0.806, 0.806, 2.006], [10.066, 10.066, 2.006], [1.912, 1.912, 2.006], [3.524, 3.524, 2.006], [2.847, 5.306, 12.339], [5.566, 8.025, 12.34], [2.589, 0.13, 12.339], [5.306, 2.847, 12.339], [8.025, 5.564, 12.339], [10.742, 8.283, 12.339], [8.282, 10.743, 12.339], [0.129, 2.588, 12.339]], "held_atoms": [0, 1, 2, 3, 4, 5, 6, 7, 8, 9, 10, 11, 12, 13, 14, 15, 56, 57, 58, 59, 60, 61, 62, 63, 64, 65, 66, 67, 68, 69, 70, 71], "kicked_atoms": [72], "direction_of_the_kick": [0, 0, 1], "moves_of_over_0.2_Å_by_the_end_of_the_trial_at_3.724_eV": {"H 72": [0.35, -0.35, 2.38]}}, "run_times": ["r²SCAN relaxation in VASP (80 atoms): 131 s on 32 vCPUs (Intel Xeon).", "single point in VASP (r²SCAN), 7 runs (79 to 80 atoms): 100 to 342 s each on 32 vCPUs (AMD EPYC, Intel Xeon).", "single points of a free atom or molecule in VASP, in several spin states (r²SCAN) (1 atoms): 19 s on 16 vCPUs (Intel Xeon).", "a leg of a r²SCAN trajectory in VASP, 5 runs (80 atoms): 1,005 to 2,773 s each on 32 vCPUs (AMD EPYC, Intel Xeon).", "single points in VASP (r²SCAN, r²SCAN+rVV10, PBEsol, RPBE), 2 runs (79 to 80 atoms): 152 to 236 s each on 32 vCPUs (AMD EPYC, Intel Xeon).", "single points of a free atom or molecule in VASP, in several spin states (r²SCAN, r²SCAN+rVV10, PBEsol, RPBE) (1 atoms): 44 s on 16 vCPUs (Intel Xeon).", "r²SCAN single point in VASP, with Bader's charges by critic2 (80 atoms): 73 s on 32 vCPUs (AMD EPYC).", "single points in VASP (r²SCAN, HSE06), 2 runs (79 to 80 atoms): 573 to 955 s each on 32 vCPUs (AMD EPYC).", "single points of a free atom or molecule in VASP, in several spin states (r²SCAN, HSE06) (1 atoms): 64 s on 16 vCPUs (AMD EPYC)."]}